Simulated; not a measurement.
{"formula": "C2H8N4O4Se", "space_group": "P-1", "property": "Bader charges", "method": {"name": "r²SCAN+rVV10, with Bader's analysis of the density", "program": "our DFT code", "known_error": "In our tests on over 100 crystals, our DFT code's and VASP's mean charges of an element differed by 0.01 e in the median, and by about 0.3 e at most, in perchlorates, where our DFT code's match a calculation with all the electrons."}, "notes": ["Sites are numbered by element in the order of the structure's list, and are given only where an element's atoms differ by 0.05 e or more.", "A Bader charge is not an oxidation state: in a salt it's usually smaller, and in an alloy it also counts how the atoms share the space.", "Our own script averages the atoms' charges, and gives any maximum of the density on a bond between two like atoms of a non-metal or metalloid to those atoms.", "The remaining notes are on the crystal's structure and ground state.", "In a crystal of molecules, the gap in r²SCAN+rVV10 was typically 35 to 45% narrower than by G₀W₀ in our tests."], "structure": {"cell": {"a": 6.687, "b": 7.603, "c": 8.024, "alpha": 65.36, "beta": 80.52, "gamma": 71.7}, "sites": [["C", "2i", 0.0351, 0.4467, 0.3062], ["C", "2i", 0.2218, 0.7299, 0.5057], ["H", "2i", 0.0536, 0.3229, 0.9461], ["H", "2i", 0.0573, 0.1592, 0.6138], ["H", "2i", 0.1439, 0.9614, 0.2638], ["H", "2i", 0.1993, 0.6307, 0.1287], ["H", "2i", 0.2798, 0.496, 0.7534], ["H", "2i", 0.3053, 0.0469, 0.934], ["H", "2i", 0.4781, 0.8246, 0.371], ["H", "2i", 0.5265, 0.6434, 0.5879], ["O", "2i", 0.1727, 0.3524, 0.4213], ["O", "2i", 0.2662, 0.138, 0.0918], ["O", "2i", 0.3245, 0.9926, 0.8356], ["O", "2i", 0.4839, 0.6448, 0.1182], ["N", "2i", 0.0654, 0.5877, 0.1427], ["N", "2i", 0.0911, 0.854, 0.3737], ["N", "2i", 0.1615, 0.5915, 0.663], ["N", "2i", 0.4194, 0.7386, 0.4914], ["Se", "2i", 0.46, 0.2315, 0.1028]], "relaxed_in": "r²SCAN+rVV10", "starting_structure": "a measured one from the Crystallography Open Database"}, "values": {"mean_charges_e": {"C": 1.92, "H": 0.53, "O": -1.19, "N": -1.33, "Se": 2.04}, "charges_of_unlike_sites_e": {"C1": 2.02, "C2": 1.83, "H1": 0.51, "H2": 0.53, "H3": 0.53, "H4": 0.5, "H5": 0.52, "H6": 0.64, "H7": 0.49, "H8": 0.51, "O1": -1.27, "O2": -1.17, "O3": -1.17, "O4": -1.15}, "mean_basin_volumes_Å3": {"C": 4.2, "H": 2.4, "O": 16.7, "N": 15.9, "Se": 15.7}}, "ground_state": {"method": "r²SCAN+rVV10", "program": "our DFT code", "energy_above_hull_meV_per_atom": 121, "magnetic_order": "none"}, "notes_on_the_results": {"notes": ["The remaining notes are on the crystal's structure and ground state.", "Its volume ends 6% smaller than in the measured structure from which it began. The calculation leaves out thermal and zero-point expansion."]}, "run_times": {"this_property": ["Our DFT code, r²SCAN+rVV10 single point with Bader charges (38 atoms, 120 k-points): 21 s on 16 vCPUs (AMD EPYC)."]}}